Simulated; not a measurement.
{"formula": "La4Bi2O9", "space_group": "P1", "property": "dielectric response", "method": {"name": "r²SCAN perturbation theory, at 0 K", "program": "dft", "known_error": "In our tests of r²SCAN on salts of Pb or Bi, without spin–orbit coupling, the static permittivity was typically 17% from the measured one and up to 68% (12 crystals), and no electronic permittivity under 10 was compared with a measurement."}, "notes": ["r²SCAN can greatly overstate the polar distortion of a salt of Pb or Bi, and the frequencies and the static permittivity may then be well off.", "The indices and the reflectance, at normal incidence, hold well below the gap and above the vibrations, and the polarisability is by Clausius and Mossotti's relation. A single permittivity is a mean over directions, and the single index and the reflectance follow from the mean electronic permittivity. The principal indices are listed lowest first, and the birefringence is their spread.", "Tensors have x along a and y in the plane of a and b, and a Born tensor is that of the atom at its site's listed position, with a row for each direction of the field. An element's sites are numbered in the structure's order.", "The listed frequencies are harmonic, at Γ and transverse, with each degenerate set given once. Stability away from Γ wasn't calculated.", "The static permittivity is for a cell that keeps its shape, so it leaves out any part from a piezoelectric strain.", "The remaining notes are on the crystal's structure and ground state.", "With spin–orbit coupling a gap in r²SCAN is usually too narrow, so it needn't be nearer the real one than the gap without."], "caution": "The crystal's structure or ground state is in some doubt; see the notes after the results.", "values": {"static_permittivity": 17.9, "electronic_permittivity": 4.08, "ionic_permittivity": 13.8, "refractive_index": 2.02, "principal_refractive_indices": [1.96, 2.019, 2.078], "birefringence": 0.117, "reflectance_below_the_gap": 0.114, "electronic_polarisability_Å3_per_formula_unit": 36.1, "static_permittivity_tensor": [[18.6, 4.7, 4.0], [4.7, 20.7, 0.5], [4.0, 0.5, 14.4]], "electronic_permittivity_tensor": [[4.1, 0.14, 0.14], [0.14, 4.19, 0], [0.14, 0, 3.94]], "born_charges_e": [{"site": "La1", "mean": 3.89, "tensor": [[4.11, -0.11, -0.34], [-0.18, 3.69, -0.27], [-0.7, -0.21, 3.86]]}, {"site": "La2", "mean": 4.16, "tensor": [[3.79, 0.45, -0.26], [0.32, 4.76, -0.25], [-0.17, 0.15, 3.92]]}, {"site": "La3", "mean": 4.07, "tensor": [[4.12, -0.14, 0.37], [0.21, 3.87, -0.19], [0.5, -0.6, 4.23]]}, {"site": "La4", "mean": 3.98, "tensor": [[3.34, -0.34, 0.33], [-0.37, 4.42, 0.51], [0.37, 0.37, 4.18]]}, {"site": "Bi1", "mean": 3.66, "tensor": [[4.52, 0.29, 0.79], [0.28, 3.62, 0.48], [0.95, 0.52, 2.84]]}, {"site": "Bi2", "mean": 3.06, "tensor": [[3.0, 1.07, 0.05], [0.97, 3.52, -0.07], [0.04, -0.16, 2.67]]}, {"site": "O1", "mean": -2.68, "tensor": [[-2.21, -0.8, -0.67], [-0.73, -2.36, 0.61], [-1.13, 0.53, -3.47]]}, {"site": "O2", "mean": -2.53, "tensor": [[-2.83, 0.31, 0.16], [0.45, -3.03, -0.4], [-0.05, -0.06, -1.74]]}, {"site": "O3", "mean": -2.44, "tensor": [[-2.73, 0.25, 0.08], [0.15, -2.57, 0.44], [0.09, 0.32, -2.03]]}, {"site": "O4", "mean": -2.54, "tensor": [[-3.25, -1.4, 0.45], [-1.08, -2.46, -0.33], [0.66, -0.18, -1.9]]}, {"site": "O5", "mean": -2.6, "tensor": [[-3.02, 0.56, -0.18], [0.42, -2.81, 0.03], [0.14, -0.12, -1.97]]}, {"site": "O6", "mean": -2.76, "tensor": [[-2.9, -0.06, -0.22], [0.08, -3.19, 0.01], [-0.04, 0.01, -2.2]]}, {"site": "O7", "mean": -2.4, "tensor": [[-2.06, -0.04, 0.1], [-0.08, -2.41, -0.02], [0.36, -0.07, -2.72]]}, {"site": "O8", "mean": -2.63, "tensor": [[-2.04, -0.58, -0.09], [-0.87, -3.32, -0.13], [0.06, -0.33, -2.52]]}, {"site": "O9", "mean": -2.25, "tensor": [[-1.85, 0.54, -0.55], [0.44, -1.73, -0.41], [-1.07, -0.15, -3.17]]}], "infrared_active_frequencies_cm-1": [50, 59, 75, 84, 95, 98, 105, 115, 121, 129, 135, 141, 152, 155, 174, 178, 181, 197, 204, 210, 218, 231, 239, 271, 276, 287, 292, 295, 324, 328, 345, 350, 378, 406, 425, 432, 451, 520, 530, 543, 548, 583], "permittivity_that_each_adds": [0.2, 0.24, 0.45, 1.27, 0.04, 0.88, 0.03, 0.06, 0.07, 0.11, 0.09, 0.3, 0.03, 0.47, 0.23, 0.46, 0.44, 0.3, 0.97, 0.07, 1.35, 0.32, 0.52, 0.27, 0.48, 0.12, 1.06, 0.72, 0.63, 0.39, 0.49, 0.27, 0.16, 0.08, 0.0, 0.04, 0.15, 0.02, 0.0, 0.01, 0.02, 0.03], "other_optical_frequencies_cm-1": [], "highest_polar_longitudinal_frequency_cm-1": 604}, "structure": {"cell": {"a": 5.815, "b": 5.842, "c": 9.325, "alpha": 108.78, "beta": 93.94, "gamma": 92.45}, "sites": [["La", "1a", 0, 0, 0], ["La", "1a", 0.0092, 0.3597, 0.723], ["La", "1a", 0.0465, 0.6783, 0.3611], ["La", "1a", 0.5638, 0.4941, 0.0176], ["Bi", "1a", 0.4609, 0.8434, 0.7441], ["Bi", "1a", 0.6219, 0.0811, 0.3179], ["O", "1a", 0.1668, 0.598, 0.5796], ["O", "1a", 0.2702, 0.1703, 0.8591], ["O", "1a", 0.2928, 0.7077, 0.9003], ["O", "1a", 0.3832, 0.7468, 0.2599], ["O", "1a", 0.7608, 0.6578, 0.844], ["O", "1a", 0.7666, 0.1747, 0.8648], ["O", "1a", 0.8241, 0.8332, 0.1748], ["O", "1a", 0.837, 0.3302, 0.2028], ["O", "1a", 0.8519, 0.0498, 0.4926]], "relaxed_in": "r²SCAN", "starting_structure": "a calculated one from the Materials Project"}, "ground_state": {"method": "r²SCAN", "program": "dft", "energy_above_hull_meV_per_atom": 96, "magnetic_order": "none"}, "notes_on_the_results": {"notes": ["Of the 13.8 that the ions add to the mean permittivity, 1.35 comes from the vibration at 218 cm⁻¹ (kinetic energy 77% O and 16% La) and 1.27 from that at 84 cm⁻¹ (44% La, 31% Bi and 25% O). The lowest vibration that adds 0.1 or more is at 50 cm⁻¹ (49% Bi, 36% La and 15% O), and adds 0.20. The polar vibrations' mean frequency, weighted by what each adds and taken over inverse squares, is 138 cm⁻¹.", "The lowest optical vibration's kinetic energy is 49% Bi, 36% La and 15% O, and the highest one's 96% O.", "The remaining notes are on the crystal's structure and ground state.", "The crystal's relaxation moved far from the starting structure.", "Without spin–orbit coupling, a wide gap in r²SCAN of an oxide of Bi is typically within about 10% of the measured edge of absorption."]}, "run_times": {"this_property": ["r²SCAN DFPT Γ-point phonons, permittivity and Born charges with their ground state (15 atoms, 36 k-points, further k-points of its own for the field's response): 65 s on 16 vCPUs (AMD EPYC)."]}}